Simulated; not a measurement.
{"formula": "HfTiN2", "space_group": "P4/mmm", "property": "vacancy", "of": {"defect": "N vacancy", "site": ["N", "1b", 0, 0, 0.5], "charge": 0}, "method": {"name": "r²SCAN supercell, relaxed in a fixed cell", "program": "dft", "known_error": "In 25 pure metals the vacancy's energy was 0.3 eV from the measured one on average and up to 1.1 eV off; no alloy or metallic compound was checked, and of magnetic compounds only two oxides, whose O vacancies were 0.3 and 0.9 eV too high."}, "notes": ["It is in a supercell of 68 atoms that repeats every 9.3 Å.", "In the compound the chemical potential of N is at most its element's, and wherever it is lower, the vacancy costs less by as much.", "An element's sites are numbered in the order in which the structure lists them.", "The values leave out spin–orbit coupling."], "structure": {"cell": {"a": 3.116, "c": 4.395}, "sites": [["Hf", "1a", 0, 0, 0], ["Ti", "1d", 0.5, 0.5, 0.5], ["N", "1b", 0, 0, 0.5], ["N", "1c", 0.5, 0.5, 0]], "relaxed_in": "r²SCAN", "starting_structure": "an ordered model of a disordered alloy, made by putting other elements into a structure from the Materials Project or the Crystallography Open Database and relaxing it with the learned potential PET-OMat"}, "values": {"formation_energy_with_its_atom_put_in_its_element_eV": 3.1, "the_same_with_no_atom_moved_eV": 3.26, "element_as": "N₂ molecules", "change_of_net_moment_muB": 0.0}, "ground_state": {"method": "r²SCAN", "program": "dft", "energy_above_hull_meV_per_atom": 46, "magnetic_order": "none"}, "notes_on_the_results": {"notes": ["Of the sites that DFT relaxed, the cheapest is N1.", "Relaxing moves the nearest atoms: 2 Hf by 0.02 Å outwards on average; 4 Ti by 0.08 Å outwards on average.", "A learned potential (PET-OMat) gave DFT its first guesses, and found no other low minimum by pushing the atoms around this vacancy. Also relaxed: N2, 0.43 eV higher (its largest move is Ti's 0.08 Å). That comparison is only on the relaxation's coarser k-points.", "The remaining notes are on the crystal's structure and ground state.", "Another structure of this formula, one from Alexandria in space group I4_1/amd, lies 6 meV per atom below the crystal."]}, "run_times": {"this_property": ["The learned potential PET-OMat, relaxations of a supercell with a vacancy (67 atoms, 2 defect positions): 50 s on 16 vCPUs (AMD EPYC).", "r²SCAN relaxation in a fixed cell, 3 runs (3×3×3 k-mesh): from 30 s (67 atoms, 5 steps) to 39 s (67 atoms, 4 steps) on 16 vCPUs, summing to 1.8 min.", "r²SCAN single point (67 atoms, 3×3×3 k-mesh, spin-polarised): 5 s on one H100 GPU.", "r²SCAN single point, 4 runs (67 atoms): from 29 s (3×3×3 k-mesh) to 3.8 min (210 k-points) on 16 vCPUs, summing to 6.7 min.", "r²SCAN single point, 4 runs: from 12 s (4 atoms, 459 k-points) to 9.7 min (67 atoms, 3×3×3 k-mesh, spin-polarised) on 4 vCPUs (Intel Xeon), summing to 15 min.", "Together these used 3.5 vCPU-hours and 5 s of an H100.", "Its runs, timed or not, include those on the perfect crystal, but not any shared ones behind its element's energy."]}}